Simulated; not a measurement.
{"material": "amorphous Pr₀.₆Ge₀.₄O₁.₇ on GaN", "family": "amorphous insulators on GaN and silicon carbide", "design": {"channel": "GaN", "host": "Pr", "guest": "Ge", "share": 0.4, "nitrogen": 0}, "what": "one cell of amorphous Pr₀.₆Ge₀.₄O₁.₇", "formula": "Pr22Ge15O63", "method": "Quenched from the melt with the learned potential PET-MAD, which also gave the vibrations, and relaxed with its cell in r²SCAN (our DFT code). The gap with vibrations is from one snapshot, so its difference from the gap at rest is noisy. A gap is at Γ. It passes over one filled level for every 20 anions, and up to as many empty ones that are spread over fewer than ten atoms. The optical permittivity is from r²SCAN in VASP.", "check_against_measurements": {"summary": "Barriers for holes were compared with 18 photoemission values from three groups, mostly of simple oxides on GaN. A change of insulator within one group's values was 0.63 eV off, against 1.03 eV for predicting no change, but among the metal oxides alone it was hardly better than predicting no change. Barriers for electrons failed the same check (1.6 eV off, no better than no change), and oxynitrides, the interface's own dipole and the other properties are unchecked.", "properties": {"barrier for holes": {"bar": "missed, with an error in a change of 0.63 eV, where 0.5 was allowed and predicting no change gives 1.03", "least_change_taken_as_resolved": "0.65 eV"}}, "failed": {"barrier for electrons": "an error in a change of 1.63 eV, against a bar of 0.50 and 1.60 for predicting no change"}}, "known_limit": "Against 12 measured cases on GaN and SiC, ten of this method's conduction edges were within about 0.8 eV, as often high as low. MgO's was about 3 eV too low, and that of an oxide of Al and Ti 1.5 eV too high. So a change in the barrier for electrons between insulators was no better than predicting none. Where our DFT code holds a lanthanide's 4f shell in the core, it uses pslibrary's PAW files with an added f projector. That projector was set by agreement with VASP, so a repeat in VASP isn't wholly independent.", "caveats": ["The learned potential treated Pr as La. DFT has Pr with its 4f shell in the core, so the edges leave out any 4f levels.", "By our own rule, a cell is partly crystallised if its cations' strongest Bragg peak is over half a perfect crystal's. Glassy ones have 0.15 to 0.4 of it, and some lie between.", "The hybrid's gaps of these glasses can miss those of real films by about 2 eV either way. Silica's is 9.9 eV against a measured 8.9 (Afanas'ev and Stesmans, 2000), and MgO's barriers on GaN are 2.3 eV for holes and 0.1 for electrons, against a measured 1.2 and 2.8 (Supardan and colleagues, 2019)."], "quench_ps": 14.7, "partly_crystallised": false, "density_g_cm3": 5.518, "optical_permittivity_zz": 3.546, "gap_ev": {"r2scan": 3.871, "hse06": 4.904, "dielectric_dependent_pbe0": 5.935, "dielectric_dependent_pbe0_with_vibrations": 5.637}, "cations": {"Ge": {"anions_around": 4.133, "median_bond_angstrom": 1.761}, "Pr": {"anions_around": 6.727, "median_bond_angstrom": 2.463}}, "largest_force_left_ev_angstrom": 0.039, "structure_from_learned_potential": {"lattice_angstrom": [[11.649, 0.0, 0.0], [0.0, 11.649, 0.0], [0.0, 0.0, 11.649]], "sites_fractional": [["O", 0.0349, 0.2682, 0.6975], ["Ge", 0.828, 0.2701, 0.2754], ["Pr", 0.7577, 0.7372, 0.22], ["O", 0.4956, 0.6857, 0.1679], ["Ge", 0.7454, 0.2853, 0.867], ["O", 0.9537, 0.5118, 0.8053], ["O", 0.8387, 0.7019, 0.0115], ["Ge", 0.6632, 0.0731, 0.3789], ["O", 0.7687, 0.0789, 0.4871], ["Pr", 0.7198, 0.8197, 0.8803], ["Pr", 0.9866, 0.1113, 0.835], ["O", 0.5026, 0.3872, 0.3042], ["O", 0.7102, 0.8944, 0.6209], ["O", 0.1565, 0.932, 0.4883], ["O", 0.9379, 0.6868, 0.2819], ["Pr", 0.4285, 0.2537, 0.4351], ["O", 0.9283, 0.1608, 0.2465], ["O", 0.786, 0.0801, 0.0749], ["Pr", 0.4624, 0.083, 0.9511], ["O", 0.1532, 0.8127, 0.1425], ["O", 0.8758, 0.28, 0.9343], ["Ge", 0.1346, 0.0708, 0.5426], ["O", 0.6187, 0.0006, 0.8527], ["O", 0.5052, 0.2615, 0.6185], ["O", 0.3216, 0.4263, 0.4787], ["O", 0.3141, 0.6516, 0.9785], ["O", 0.7407, 0.2246, 0.7301], ["O", 0.3136, 0.1887, 0.2735], ["O", 0.248, 0.5535, 0.2199], ["Pr", 0.1133, 0.2678, 0.3556], ["Pr", 0.0273, 0.7683, 0.9989], ["Pr", 0.8849, 0.256, 0.5833], ["O", 0.9177, 0.9095, 0.178], ["O", 0.4772, 0.8842, 0.6524], ["O", 0.2422, 0.6568, 0.4738], ["O", 0.6088, 0.2728, 0.9257], ["Pr", 0.0535, 0.8481, 0.6782], ["O", 0.9991, 0.6449, 0.6106], ["Pr", 0.1835, 0.2066, 0.0674], ["O", 0.7313, 0.649, 0.4017], ["O", 0.3103, 0.0319, 0.0897], ["O", 0.6535, 0.8685, 0.0734], ["O", 0.786, 0.3555, 0.1636], ["Pr", 0.6284, 0.7095, 0.5636], ["Ge", 0.3635, 0.4087, 0.9711], ["O", 0.1883, 0.5022, 0.6727], ["Pr", 0.5938, 0.0696, 0.6697], ["Pr", 0.3398, 0.8061, 0.0913], ["Ge", 0.1516, 0.4934, 0.1269], ["O", 0.736, 0.4478, 0.8415], ["Pr", 0.9075, 0.5677, 0.4362], ["Pr", 0.231, 0.2619, 0.7175], ["O", 0.7996, 0.4618, 0.6073], ["Ge", 0.2814, 0.0429, 0.2398], ["O", 0.6797, 0.5525, 0.1089], ["O", 0.3897, 0.2678, 0.0192], ["Pr", 0.8616, 0.4918, 0.026], ["Pr", 0.5809, 0.3171, 0.1414], ["O", 0.5605, 0.6767, 0.9168], ["O", 0.8912, 0.3437, 0.3878], ["O", 0.92, 0.8595, 0.4882], ["O", 0.1732, 0.1895, 0.8814], ["Pr", 0.061, 0.8528, 0.3121], ["Ge", 0.2072, 0.5173, 0.5147], ["O", 0.9597, 0.8907, 0.8502], ["O", 0.3743, 0.4266, 0.8235], ["Ge", 0.8323, 0.9549, 0.5585], ["O", 0.0244, 0.0816, 0.0336], ["Pr", 0.3493, 0.8406, 0.4866], ["Ge", 0.0666, 0.5794, 0.727], ["O", 0.2616, 0.8358, 0.6894], ["Ge", 0.6694, 0.0028, 0.132], ["Ge", 0.8167, 0.5321, 0.7375], ["Ge", 0.553, 0.6114, 0.0502], ["O", 0.5041, 0.5869, 0.6655], ["O", 0.2424, 0.1768, 0.5173], ["O", 0.4736, 0.4769, 0.0493], ["O", 0.042, 0.5692, 0.0605], ["Ge", 0.3653, 0.9294, 0.7481], ["O", 0.6895, 0.2088, 0.3134], ["O", 0.0183, 0.1392, 0.4763], ["Pr", 0.5531, 0.4136, 0.7224], ["O", 0.0864, 0.3658, 0.181], ["O", 0.0857, 0.4503, 0.4585], ["O", 0.2182, 0.4202, 0.007], ["O", 0.7638, 0.6698, 0.7367], ["Ge", 0.9232, 0.0527, 0.1364], ["O", 0.1209, 0.6879, 0.8129], ["O", 0.904, 0.0346, 0.6616], ["O", 0.1317, 0.0573, 0.2582], ["O", 0.3352, 0.9165, 0.2975], ["Pr", 0.4163, 0.5653, 0.3251], ["O", 0.4851, 0.7198, 0.4297], ["O", 0.1373, 0.0486, 0.6915], ["Pr", 0.3536, 0.6621, 0.8021], ["O", 0.6953, 0.9634, 0.2811], ["O", 0.5577, 0.1008, 0.1321], ["O", 0.5331, 0.0673, 0.4468], ["O", 0.387, 0.0796, 0.7493], ["O", 0.3789, 0.8825, 0.8906]]}, "structure_after_r2scan": {"lattice_angstrom": [[12.18, -0.098, 0.14], [-0.098, 10.687, -0.262], [0.14, -0.262, 12.026]], "sites_fractional": [["O", 0.0393, 0.3561, 0.7118], ["Ge", 0.8363, 0.2863, 0.2881], ["Pr", 0.7794, 0.7412, 0.2296], ["O", 0.4762, 0.6936, 0.161], ["Ge", 0.7315, 0.2799, 0.8537], ["O", 0.9323, 0.5535, 0.8217], ["O", 0.8406, 0.7033, 0.0139], ["Ge", 0.6845, 0.0786, 0.3926], ["O", 0.8021, 0.0822, 0.4741], ["Pr", 0.7109, 0.8192, 0.8942], ["Pr", 0.9923, 0.1088, 0.8408], ["O", 0.5045, 0.4009, 0.3111], ["O", 0.696, 0.9161, 0.6015], ["O", 0.1435, 0.9168, 0.4777], ["O", 0.948, 0.6789, 0.2927], ["Pr", 0.4341, 0.2634, 0.4413], ["O", 0.9405, 0.1769, 0.2581], ["O", 0.7919, 0.084, 0.1003], ["Pr", 0.4768, 0.0864, 0.963], ["O", 0.1425, 0.8124, 0.0935], ["O", 0.8594, 0.2659, 0.9072], ["Ge", 0.1359, 0.0681, 0.5394], ["O", 0.6126, 0.9953, 0.8464], ["O", 0.4692, 0.2693, 0.6335], ["O", 0.2922, 0.4152, 0.4266], ["O", 0.342, 0.6007, 0.9607], ["O", 0.7064, 0.2467, 0.7126], ["O", 0.3348, 0.1713, 0.294], ["O", 0.2295, 0.6038, 0.1972], ["Pr", 0.1424, 0.2643, 0.3535], ["Pr", 0.0207, 0.7451, 0.9636], ["Pr", 0.8958, 0.273, 0.5867], ["O", 0.9266, 0.9101, 0.1999], ["O", 0.4665, 0.8869, 0.6402], ["O", 0.2349, 0.664, 0.4582], ["O", 0.6117, 0.266, 0.9337], ["Pr", 0.0641, 0.8238, 0.6684], ["O", 0.0156, 0.6152, 0.6196], ["Pr", 0.1932, 0.1937, 0.056], ["O", 0.7342, 0.6711, 0.4092], ["O", 0.3278, 0.0184, 0.0901], ["O", 0.6608, 0.8605, 0.0848], ["O", 0.8005, 0.3716, 0.1766], ["Pr", 0.6115, 0.7178, 0.5559], ["Ge", 0.3611, 0.4308, 0.9733], ["O", 0.2134, 0.4919, 0.6469], ["Pr", 0.5754, 0.0783, 0.672], ["Pr", 0.325, 0.7823, 0.0711], ["Ge", 0.1455, 0.4963, 0.1239], ["O", 0.7289, 0.4564, 0.8463], ["Pr", 0.903, 0.589, 0.458], ["Pr", 0.2606, 0.2497, 0.7226], ["O", 0.8079, 0.4709, 0.6184], ["Ge", 0.2888, 0.0297, 0.2337], ["O", 0.6766, 0.5578, 0.1217], ["O", 0.3779, 0.2651, 0.0015], ["Pr", 0.8514, 0.4862, 0.0184], ["Pr", 0.6025, 0.3341, 0.1581], ["O", 0.5778, 0.6675, 0.9278], ["O", 0.8675, 0.3655, 0.4106], ["O", 0.9174, 0.8415, 0.5395], ["O", 0.1647, 0.1881, 0.8744], ["Pr", 0.088, 0.8259, 0.2779], ["Ge", 0.1964, 0.5151, 0.5018], ["O", 0.976, 0.888, 0.8311], ["O", 0.3729, 0.4122, 0.8229], ["Ge", 0.8312, 0.9634, 0.5757], ["O", 0.0141, 0.0881, 0.0368], ["Pr", 0.3377, 0.8503, 0.4845], ["Ge", 0.0614, 0.5207, 0.7264], ["O", 0.2618, 0.8307, 0.6808], ["Ge", 0.6731, 0.006, 0.1494], ["Ge", 0.8088, 0.5492, 0.7474], ["Ge", 0.557, 0.6138, 0.0596], ["O", 0.4916, 0.5884, 0.6635], ["O", 0.2613, 0.1551, 0.5247], ["O", 0.4845, 0.464, 0.0546], ["O", 0.029, 0.5476, 0.0605], ["Ge", 0.3671, 0.9174, 0.7499], ["O", 0.7029, 0.2135, 0.3132], ["O", 0.0359, 0.1611, 0.4864], ["Pr", 0.5501, 0.422, 0.7433], ["O", 0.1157, 0.3561, 0.1899], ["O", 0.0743, 0.4503, 0.4513], ["O", 0.2187, 0.4148, 0.0135], ["O", 0.7394, 0.6863, 0.732], ["Ge", 0.9274, 0.0586, 0.1481], ["O", 0.1308, 0.6404, 0.8101], ["O", 0.8832, 0.0723, 0.6747], ["O", 0.1462, 0.0598, 0.2395], ["O", 0.3076, 0.8807, 0.2845], ["Pr", 0.3942, 0.575, 0.3099], ["O", 0.4707, 0.7177, 0.4307], ["O", 0.1223, 0.0572, 0.683], ["Pr", 0.3297, 0.6325, 0.7738], ["O", 0.691, 0.9556, 0.29], ["O", 0.5663, 0.1084, 0.1378], ["O", 0.5604, 0.089, 0.463], ["O", 0.3844, 0.0797, 0.7727], ["O", 0.374, 0.8484, 0.8779]]}, "run_times": ["r²SCAN and HSE06 on the channel's crystal in our DFT code (4 atoms): 11 s on 16 vCPUs (Intel Xeon).", "melt, quench and vibrations of the glass with PET-MAD, 6 runs (100 atoms): 1,585 to 2,849 s each on 4 vCPUs (AMD EPYC).", "r²SCAN relaxation of the glass in our DFT code, 6 runs (100 atoms): 306 to 564 s each on 16 vCPUs (Intel Xeon).", "levels of the glass in our DFT code, once with HSE06 and twice with dielectric-dependent PBE0, 6 runs (100 atoms): 336 to 656 s each on 16 vCPUs (Intel Xeon).", "melt and quench of the insulator on the channel with PET-MAD, 10 runs (285 atoms): 837 to 1,664 s each on 16 vCPUs (AMD EPYC, Intel Xeon).", "r²SCAN relaxation of the stack in our DFT code, 10 runs (375 atoms): 678 to 1,646 s each on 16 vCPUs (Intel Xeon)."]}